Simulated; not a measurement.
{"formula": "MgHg2S3", "space_group": "Imm2", "property": "refractive index and optical absorption", "method": {"name": "r²SCAN+rVV10 by independent particles, moved to HSE06's gap, without excitons, local fields, phonons or spin–orbit coupling", "program": "dft", "known_error": "In our tests on 54 crystals with direct gaps over 1.2 eV, it missed the refractive index measured below the gap by 3% on average, while Abbe numbers were about a quarter too high, and absorption near the edge was often only half the measured."}, "notes": ["If p, d or f levels of Hg form a band edge, spin–orbit coupling mixes them, which can shrink the spread between polarisations.", "The onsets share the error of HSE06's gap. In our tests on 150 semiconductors to which it gave 1 to 4 eV, HSE06 missed the measured gap by 0.3 eV on average, and was up to about 1 eV too narrow in ionic ones.", "The remaining notes are on the crystal's structure and ground state.", "Without spin–orbit coupling, a narrow gap in r²SCAN+rVV10 of a compound of Sb, Te, Hg or Tl can be too wide as well as too narrow."], "values": {"refractive_index_at_long_wavelengths": 2.49, "electronic_permittivity": 6.19, "refractive_index_at_589_nm": 2.72, "refractive_index_at_589_nm_by_polarisation": {"along a": 2.73, "along b": 2.69, "along c": 2.73}, "birefringence_at_long_wavelengths": 0.032, "birefringence_at_589_nm": 0.038, "abbe_number": null, "onset_of_direct_absorption_at_1_per_μm_eV": 1.6, "onset_above_band_gap_eV": 0.07, "onset_of_direct_absorption_at_10_per_μm_eV": 2.75, "direct_absorption_at_589_nm_per_μm": 6.0, "efficiency_of_an_ideal_solar_cell_0.5_μm_thick_by_direct_absorption_percent": 29.1}, "structure": {"cell": {"a": 4.125, "b": 12.309, "c": 5.784}, "sites": [["Mg", "2a", 0, 0, 0], ["Hg", "4d", 0, 0.3349, 0.0052], ["S", "2b", 0, 0.5, 0.2739], ["S", "4d", 0, 0.1611, 0.2453]], "relaxed_in": "r²SCAN+rVV10", "starting_structure": "a calculated one from the Alexandria database"}, "ground_state": {"method": "r²SCAN+rVV10", "program": "dft", "energy_above_hull_meV_per_atom": 54, "magnetic_order": "none"}, "notes_on_the_results": {"notes": ["Every transition is moved up by 0.61 eV, which makes the least direct gap 1.54 eV, as in HSE06. That is also its band gap.", "The transition across r²SCAN+rVV10's least direct gap, at Γ, is allowed: its Kane energy 2|p|²/m is 2.5 eV, as a mean over polarisations (7.4 along a, 0.00 along b and 0.00 along c). Another strong transition lies only 0.08 eV higher, and isn't counted.", "Some polarisation reaches 1 per μm at 1.55 eV, and at 1.71 eV all of them do, a spread of 0.16 eV. By axis, it is first reached at 1.55 eV along a, 1.63 eV along b and 1.71 eV along c.", "Up to 9 eV, the mean ε₂, smoothed, has peaks of 5.7 at 4.4 eV, 4.7 at 5.8 eV, 7.3 at 7.7 eV and 6.9 at 8.4 eV.", "Light of 589 nm lies above the direct gap, so the index there is the real part of a complex one, which we haven't tested and which can change fast with the wavelength. The mean index doesn't rise from 656 nm to 486, where it is 2.75 and 2.71, so it has no Abbe number.", "Sunlight (AM1.5G) offers 27.8 mA/cm² above the band gap of 1.54 eV, of which a film 500 nm thick on a mirror, with no reflection at its front, absorbs 25.6. With only the radiative loss of a perfect absorber with that gap, a film's efficiency would be 29.1%."]}, "run_times": {"this_property": ["HSE06 single point (6 atoms, 135 k-points): 29 s on 16 vCPUs (AMD EPYC).", "r²SCAN+rVV10 single point with independent-particle optics, 2 runs (6 atoms, 240 k-points): 17 s (1 k-point for the optics, 10 empty bands) and 3.1 min (28 empty bands) on 4 vCPUs (AMD EPYC).", "Together these used 21 vCPU-minutes."]}}